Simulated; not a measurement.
{"formula": "CdCo(AsO4)(OH)", "space_group": "Pnma", "property": "refractive index and optical absorption", "method": {"name": "r²SCAN+U by independent particles, moved to HSE06's gap, without excitons, local fields, phonons or spin–orbit coupling", "program": "dft", "known_error": "We have no test on magnets, and in our tests on 54 other crystals with direct gaps over 1.2 eV, it missed the refractive index measured below the gap by 3% on average."}, "notes": ["In a magnet one shift for all transitions is crude, and those within an ion's own shell, which colour many such crystals, are missing.", "The onsets share the error of HSE06's gap. In our tests on 44 magnetic insulators of 3d metals, HSE06 missed the measured gap, mostly an edge of absorption, by 0.7 eV on average, and was usually too wide.", "The remaining notes are on the crystal's structure and ground state.", "In our tests on oxides, the gap in r²SCAN with a U missed measured ones by 0.5 eV on average, and was about as often too wide as too narrow.", "r²SCAN+U can choose the wrong magnetic order, or give one to a crystal that really has none."], "values": {"refractive_index_at_long_wavelengths": 1.87, "electronic_permittivity": 3.5, "refractive_index_at_589_nm": 1.91, "refractive_index_at_589_nm_by_polarisation": {"along a": 1.89, "along b": 1.9, "along c": 1.93}, "birefringence_at_long_wavelengths": 0.04, "birefringence_at_589_nm": 0.044, "abbe_number": null, "onset_of_direct_absorption_at_1_per_μm_eV": 4.07, "onset_above_band_gap_eV": 1.41, "onset_of_direct_absorption_at_10_per_μm_eV": 4.98, "direct_absorption_at_589_nm_per_μm": 0, "efficiency_of_an_ideal_solar_cell_0.5_μm_thick_by_direct_absorption_percent": 0.8}, "structure": {"cell": {"a": 7.581, "b": 6.078, "c": 8.724}, "sites": [["Cd", "4c", 0.1335, 0.25, 0.3257], ["Co", "4a", 0, 0, 0], ["H", "4c", 0.2634, 0.25, 0.0359], ["As", "4c", 0.1301, 0.25, 0.6729], ["O", "4c", 0.1437, 0.25, 0.0781], ["O", "4c", 0.314, 0.25, 0.5582], ["O", "4c", 0.469, 0.25, 0.9607], ["O", "8d", 0.1217, 0.0163, 0.7797]], "relaxed_in": "r²SCAN+U (U = 2.3 eV on Co)", "starting_structure": "a calculated one from the Materials Project"}, "ground_state": {"method": "r²SCAN+U", "program": "dft", "energy_above_hull_meV_per_atom": 0, "magnetic_order": "antiferromagnetic"}, "notes_on_the_results": {"notes": ["Every transition is moved up by 0.91 eV, which makes the least direct gap 2.67 eV, as in HSE06. That is also its band gap.", "The transition across r²SCAN+U's least direct gap, at Γ, is forbidden or nearly so: its Kane energy 2|p|²/m is under 0.01 eV. The first transition at that point whose mean Kane energy is 1 eV or more lies 2.00 eV higher.", "Direct absorption that is under 1 per μm, but can still matter in a thick piece, begins at the least direct gap of 2.67 eV.", "Some polarisation reaches 1 per μm at 3.98 eV, and at 4.12 eV all of them do, a spread of 0.14 eV. By axis, it is first reached at 4.12 eV along a, 3.98 eV along b and 4.10 eV along c.", "Up to 10 eV, the mean ε₂, smoothed by 0.1 eV, has a peak of 3.0 at 8.3 eV.", "The mean index rises by 0.0271 from 656 to 486 nm, for an Abbe number of 33.5, which doesn't count, since the crystal absorbs at or near those wavelengths.", "Sunlight (AM1.5G) offers 4.3 mA/cm² above the band gap of 2.67 eV, of which a film 500 nm thick on a mirror, with no reflection at its front, absorbs 0.4. With only the radiative loss of a perfect absorber with that gap, a film's efficiency would be 0.8%."]}, "run_times": {"this_property": ["HSE06 single point with band energies (36 atoms, 24 k-points, bands at 4 k-points, spin-polarised): 2.3 min on 32 vCPUs (AMD EPYC).", "r²SCAN+U single point with independent-particle optics (36 atoms, 120 k-points, 60-point k-mesh for the optics, 280 bands, k·p interpolation between the k-points, spin-polarised): 2.9 min on 16 vCPUs (AMD EPYC).", "r²SCAN+U single point with independent-particle optics (36 atoms, 120 k-points, 1 k-point for the optics, 69 empty bands, spin-polarised): 3.3 min on 16 vCPUs (AMD EPYC).", "Together these used 2.8 vCPU-hours."]}}